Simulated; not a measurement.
{"formula": "Y5Mg4In", "space_group": "P4/mmm", "property": "orbital make-up of the electronic states", "method": {"name": "r²SCAN, with Löwdin's projections of the states", "program": "our DFT code", "known_error": "In our tests on 61 crystals, our DFT code and VASP agreed within 0.05 eV on a centre and 1 point on a share nine times in ten, but another choice of orbitals often changes a share by 10 to 60% of itself, and typically moves a centre by 0.1 eV, or by 0.3 for an early metal's d and 0.7 for a metal's p."}, "notes": ["Our DFT code projects the states on free atoms' orbitals, made orthogonal by Löwdin's method, and our own script averages over energy, so counts and shares are approximate.", "A shell's centre is the mean energy of the middle 80% of its filled states, over all its element's atoms, and its marks are the means around their 10% and 90% points. Its count includes its share of the bonds, so a formally empty shell has one too.", "Energies are from the Fermi level, and states are counted down to −17 eV. A shell may have gaps between its marks, so its centre is a mean and needn't be a level. Weight in a distant band can pull a mark far out, and the centre too.", "Densities of states are of both spins, and are converged to about 5%, except beside narrow peaks and in dips. Those at the Fermi level are averaged over about 0.1 eV, so beside a steep edge they take in its tail.", "The rest of the states lies in shells that aren't named, such as most elements' outer s, or in no orbital, as between the atoms. Most metals' empty p shells aren't projected on, so their neighbours' counts and shares take in part of that weight.", "The d shell of Y is wide enough to take in part of the neighbours' states, so its weight in the filled states and at the Fermi level can be too high.", "These states are calculated without spin–orbit coupling, which would split In 5p."], "caution": "The crystal's structure or ground state is in some doubt; see the notes after the results.", "values": {"filled_shells": {"Y 4d": {"electrons_per_atom": 2.4, "centre_eV": -1.16, "lower_mark_eV": -3.1, "upper_mark_eV": -0.2}, "In 5s": {"electrons_per_atom": 1.2, "centre_eV": -5.69, "lower_mark_eV": -7.0, "upper_mark_eV": -3.2}, "In 5p": {"electrons_per_atom": 2.5, "centre_eV": -1.88, "lower_mark_eV": -4.4, "upper_mark_eV": -0.4}}, "states_at_the_fermi_level_per_eV_per_atom": 0.86, "mean_states_per_eV_per_atom_in_ranges_from_the_fermi_level": {"−1.5 to 0 eV": 0.82, "−0.3 to 0 eV": 1.09, "0 to 0.3 eV": 0.75, "0 to 1.5 eV": 0.8}, "shares_at_the_fermi_level_percent": {"Y 4d": 79, "In 5p": 3, "the rest": 17}, "states_at_the_fermi_level_per_eV_per_atom_of_its_element": {"Y 4d": 1.36, "In 5s": 0.015, "In 5p": 0.3}}, "structure": {"cell": {"a": 3.804, "c": 18.95}, "sites": [["Y", "1a", 0, 0, 0], ["Y", "2g", 0, 0, 0.202], ["Y", "2g", 0, 0, 0.4018], ["Mg", "2h", 0.5, 0.5, 0.1011], ["Mg", "2h", 0.5, 0.5, 0.3008], ["In", "1d", 0.5, 0.5, 0.5]], "relaxed_in": "r²SCAN", "starting_structure": "a calculated one from the Alexandria database"}, "ground_state": {"method": "r²SCAN", "program": "our DFT code", "energy_above_hull_meV_per_atom": 12, "magnetic_order": "ferrimagnetic", "kind_of_order_is_decided_in_this_method": false}, "notes_on_the_results": {"notes": ["Within 1.5 eV of the Fermi level the density of states, per eV and atom and averaged over about 0.1 eV, is highest (1.16) at +1.30 eV. Within 1.5 eV of the Fermi level it is lowest (0.42) at +0.60 eV.", "The remaining notes are on the crystal's structure and ground state.", "The magnetic order is undecided, since the lowest states are too close to rank with confidence. DFT often gives a metal weak moments that the real one lacks, so this one's may not be real."]}, "run_times": {"this_property": ["Our DFT code, r²SCAN single point with density of states, 2 runs (10 atoms, 1,156-point k-mesh for the density of states, spin-polarised): 39 s (243 k-points) and 71 s (588 k-points) on 16 vCPUs (AMD EPYC)."]}}